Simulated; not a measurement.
{"formula": "NaBiCd2Cl8", "space_group": "P2/m", "property": "refractive index and optical absorption", "method": {"name": "r²SCAN with spin–orbit coupling, by independent particles, with the shift that would give HSE06's gap without the coupling, and without excitons, local fields or phonons", "program": "dft", "known_error": "In our tests it missed 15 measured gaps of compounds of Tl, Pb or Bi by 0.4 eV on average, mostly too low, and eight refractive indices were 4% too high."}, "notes": ["Each transition is smeared by 0.1 eV, which limits how well an onset is placed.", "The remaining notes are on the crystal's structure and ground state.", "Without spin–orbit coupling, the gap in r²SCAN+rVV10 of a compound of Pb, Bi or Po can be far wider than the real one, as it is in PbTe and Bi₂Te₃.", "With spin–orbit coupling a gap in r²SCAN+rVV10 is usually too narrow, so it needn't be nearer the real one than the gap without."], "values": {"refractive_index_at_long_wavelengths": 1.97, "electronic_permittivity": 3.88, "refractive_index_at_589_nm": 2.06, "refractive_index_at_589_nm_by_polarisation": {"at 35° from c": 2.04, "at 35° from a": 2.06, "along b": 2.07}, "birefringence_at_long_wavelengths": 0.033, "birefringence_at_589_nm": 0.03, "abbe_number": 14, "onset_of_direct_absorption_at_1_per_μm_eV": 3.48, "onset_above_band_gap_eV": 0.16, "onset_of_direct_absorption_at_10_per_μm_eV": 3.5, "direct_absorption_at_589_nm_per_μm": 0, "efficiency_of_an_ideal_solar_cell_0.5_μm_thick_by_direct_absorption_percent": 1.3}, "structure": {"cell": {"a": 6.056, "b": 7.97, "c": 6.414, "beta": 90.01}, "sites": [["Na", "1a", 0, 0, 0], ["Bi", "1b", 0, 0.5, 0], ["Cd", "2l", 0.5, 0.2374, 0.5], ["Cl", "2m", 0.263, 0, 0.3451], ["Cl", "2n", 0.2647, 0.5, 0.3506], ["Cl", "4o", 0.2512, 0.2534, 0.8366]], "relaxed_in": "r²SCAN+rVV10", "starting_structure": "a calculated one from the Alexandria database"}, "ground_state": {"method": "r²SCAN+rVV10", "program": "dft", "energy_above_hull_meV_per_atom": 22, "magnetic_order": "none"}, "notes_on_the_results": {"notes": ["Every transition is moved up by 0.55 eV, which without the coupling would make the least direct gap 4.18 eV, as in HSE06. The coupling narrows r²SCAN's least direct gap by 0.71 eV, to 2.93 eV, which the shift makes 3.48 eV. It narrows r²SCAN's band gap by 0.68 eV, and the same change turns the 4.00 eV in HSE06 into 3.32 eV.", "All polarisations reach 1 per μm together, at 3.48 eV.", "Up to 10 eV, the mean ε₂, smoothed by 0.1 eV, has peaks of 2.3 at 3.7 eV, 3.6 at 6.2 eV and 2.4 at 8.4 eV.", "Without the coupling, by the same functional and shift, absorption would reach 1 per μm at 4.18 eV, which is 0.18 eV above its band gap of 4.00 eV; the spread between polarisations would be 0.27 eV; the index at 589 nm would be 2.00; the Abbe number would be 20.9; a film's efficiency would be 0.0%."]}, "run_times": {"this_property": ["r²SCAN single point, 2 runs (12 atoms): 13 s (36 k-points) and 26 s (120 k-points) on 4 vCPUs (Intel Xeon).", "r²SCAN single point with band energies (12 atoms, 36 k-points, bands at 75 k-points): 23 s on 16 vCPUs (Intel Xeon).", "r²SCAN single point with band energies, 2 runs (12 atoms, 36 k-points): 17 s (bands at 25 k-points) and 28 s (bands at 45 k-points) on 4 vCPUs (Intel Xeon).", "HSE06 single point with band energies (12 atoms, 3×3×3 k-mesh, bands at 10 k-points): 33 s on 16 vCPUs (Intel Xeon).", "r²SCAN+SOC single point with band energies (12 atoms, 36 k-points, with a search for the band edges over many further k-points): 18 s on 16 vCPUs (Intel Xeon).", "r²SCAN+SOC single point with independent-particle optics (12 atoms, 32 k-points, 864-point k-mesh for the optics, 234 bands): 11 min on 16 vCPUs (Intel Xeon).", "r²SCAN single point with independent-particle optics (12 atoms, 32 k-points, 864-point k-mesh for the optics, 117 bands): 66 s on 16 vCPUs (Intel Xeon).", "r²SCAN single point with independent-particle optics (12 atoms, 60 k-points, 117 bands, k·p interpolation between the k-points): 1.8 min on 4 vCPUs (Intel Xeon).", "Together these used 3.9 vCPU-hours."]}}